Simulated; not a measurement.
{"formula": "Pb(NH3)2F2", "space_group": "C2/m", "property": "effective masses", "method": {"name": "r²SCAN+rVV10 without spin–orbit coupling or phonons, as the bare bands' conductivity masses, averaged over each edge's carriers at 300 K", "program": "The DFT code and BoltzTraP2 26.3.1", "known_error": "Without spin–orbit coupling, masses in compounds of Tl, Pb, Bi, Po or At can be far off, and in our tests on two lead chalcogenides were about four times the measured ones or more."}, "notes": ["A carrier's mass is the harmonic mean over directions.", "The distance to the next band is the least at one k-point, among the states within 0.1 eV of the edge.", "Spin–orbit coupling on its heavy atoms can change the masses markedly.", "Coordinates of k are in the reciprocal axes of the conventional cell.", "The remaining notes are on the crystal's structure and ground state.", "Without spin–orbit coupling, the gap in r²SCAN+rVV10 of a halide of Tl or Pb is typically about 10% too narrow.", "With spin–orbit coupling a gap in r²SCAN+rVV10 is usually too narrow, so it needn't be nearer the real one than the gap without."], "structure": {"cell": {"a": 8.75, "b": 7.473, "c": 3.755, "beta": 103.48}, "sites": [["Pb", "2a", 0, 0, 0], ["N", "4i", 0.3141, 0, 0.0881], ["H", "4i", 0.3328, 0, 0.831], ["H", "8j", 0.1286, 0.3905, 0.781], ["F", "4h", 0, 0.2116, 0.5]], "relaxed_in": "r²SCAN+rVV10", "starting_structure": "a calculated one from the Alexandria database"}, "values": {"electron_mass_mₑ": 0.71, "electron_masses_by_direction_mₑ": {"at 2° from c": 0.55, "along b": 0.64, "at 2° from the normal to the bc plane": 1.2}, "electron_density_of_states_mass_mₑ": 1.1, "effective_density_of_conduction_states_at_300_K_per_cm3": 3.1e+19, "conduction_bottom_at": "zone-boundary point k = (0.5, 0.5, 0)", "distance_to_the_next_conduction_band_eV": 1.68, "hole_mass_mₑ": 1.6, "hole_masses_by_direction_mₑ": {"at 6° from the normal to the bc plane": 0.8, "at 6° from c": 2.2, "along b": 4.6}, "hole_density_of_states_mass_mₑ": 3.2, "effective_density_of_valence_states_at_300_K_per_cm3": 1.4e+20, "valence_top_at": "near k = (0.44, 0, 0.38)", "distance_to_the_next_valence_band_eV": 1.95}, "ground_state": {"method": "r²SCAN+rVV10", "program": "dft", "energy_above_hull_meV_per_atom": 32, "magnetic_order": "none"}, "run_times": {"this_property": ["r²SCAN+rVV10 single point with band energies, 5 runs (11 atoms, 75 k-points): from 6 s (bands at 128 k-points) to 9 s (bands at 320 k-points) on 16 vCPUs (Intel Xeon), summing to 38 s.", "r²SCAN+rVV10 single point with band energies (11 atoms, 75 k-points, bands at 1 k-point): 5 s on 4 vCPUs (Intel Xeon).", "BoltzTraP2, band interpolation and Boltzmann transport (11 atoms, 2 bands, 628 irreducible k-points): 11 s on 4 vCPUs (AMD EPYC).", "Together these used 11 vCPU-minutes."]}}